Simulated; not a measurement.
{"material": "amorphous SiO₂/largely crystalline HfO₂ with an oxide layer of 50% Hg and 50% Zr", "family": "dipole layers between amorphous silica and largely crystalline hafnia", "design": {"dopant": "Zr", "codopant": "Hg", "share": 50}, "added_cations_1e14_per_cm2": {"Hg": 3.63, "Zr": 3.63}, "method": "Learned potentials made this structure. NEP89 quenched the two films, and PET-MAD relaxed them, and then, with every mass set to 25 u, melted the middle of the stack at 5000 K, held it at 3200 K for 4.5 ps, cooled it to 1400 K in 9 ps and then to 100 K, and relaxed it. r²SCAN at 500 eV (PAW, Γ point, dipole correction) then relaxed it for up to 12 steps, towards 0.12 eV/Å. Atoms tagged 0 stayed where the potentials put them, and those tagged 2 moved as one body. The undoped stacks' and crystalline oxides' values were calculated beforehand in the DFT code, with the same PAW files. A threshold shift is the vacuum step of a blank, which is the same stack with a layer of HfO₂, less this stack's.", "check_against_measurements": "This method missed its check: for six elements, differences between mean shifts were 0.32 V off, where 0.25 was allowed and predicting no change gives 0.44. That supports a large change's direction, and not its size. The other quantities are unchecked. No measured shift was compared for Hg. No measured shift was compared for Zr.", "limits": "There is no silicon channel, gate metal or fixed charge, and the layer was put at the interface by hand. The potentials have no explicit long-range electrostatics. PET-MAD's energies favour large dipoles more than r²SCAN's do, so it probably exaggerates differences between layers. The slab's free faces can set its gap. The melt's height is fixed by an assumed volume for each oxide, which the added thickness mostly repeats.", "note": "This is one small glass. Its step scatters from glass to glass by 0.6 to 1.2 V, depending on the layer, so only the mean of many is a prediction. A state's shares are as the DFT code divides it among the atoms, and another division would give other shares.", "zero_of_the_shifts": "The blank only adds HfO₂ to HfO₂, which should shift nothing, yet its vacuum step lies 0.26 ± 0.05 V from that of the stack with no layer, for an unknown cause. So the zero of these shifts is unsure by about that much, and those from the blank were mostly more negative than the measured ones.", "r2SCAN": {"vacuum_step_hafnia_less_silica_eV": -0.391, "slab_gap_eV": 2.011, "highest_filled_state_shares": {"O": 0.94, "Si": 0.0, "Hf": 0.06, "Hg": 0.0, "Zr": 0.0}, "lowest_empty_state_shares": {"O": 0.47, "Si": 0.03, "Hf": 0.01, "Hg": 0.46, "Zr": 0.03}, "threshold_shift_V": -1.286, "largest_force_left_eV_per_angstrom": 0.078, "dopants": {"Hg": {"effective_coordination_number": 2.55, "oxygen_bond_angstrom": 2.07, "share_of_its_oxygens_on_Si": 0.6, "share_of_its_oxygens_on_Hf": 0.2}, "Zr": {"effective_coordination_number": 4.85, "oxygen_bond_angstrom": 2.045, "share_of_its_oxygens_on_Si": 0.18, "share_of_its_oxygens_on_Hf": 0.71}}, "Si_O_Si_bridges": 43, "oxygens_on_one_Si": 10, "O_O_bonds": 0}, "structure_from_the_learned_potentials": {"cell_angstrom": [10.5, 10.5, 29.0], "elements": "O O O O Si O O Si Si Si O O Si O O O O Si Si O O O O O Si Si O Si O O O O O Si Si Si O Si Si Si Si O O O O O O Si O O O O O O O O O O Si Si Si O O Si O O Si O O O Si O O O Hf O O Hf O O O Hf O O Hf O Hf Hf O O O O Hf Hf Hf O O O Hf Hf O O O O O O O Hf Hf Hf Hf O O Hf Hf O O O O Hf O O Hf Hf O Hf O Hf O O O Hf O O O O O O Hf O O O O O O Hg Zr O Zr O O O Hg Hg O O O O Hg O Zr O Zr O", "tags": "01001011111001110110111010011010100000000111001001101010000100000110111021211212122221222112111221122222221111111222111112112112121212122222121111111111111111111111", "positions_angstrom": [[6.782, 2.084, 7.409], [8.096, 10.44, 12.711], [2.41, 1.189, 8.207], [6.141, 0.869, 5.17], [9.3, 4.918, 14.121], [6.708, 7.78, 6.438], [6.932, 6.856, 10.095], [9.472, 3.203, 11.658], [10.424, 5.187, 9.709], [8.118, 0.393, 14.337], [2.683, 2.549, 11.966], [4.824, 8.987, 5.29], [7.979, 6.825, 6.856], [5.291, 2.528, 11.79], [4.608, 5.961, 10.023], [1.37, 5.395, 10.374], [10.348, 5.186, 8.091], [2.497, 0.362, 9.584], [8.39, 7.442, 9.774], [9.706, 1.882, 7.812], [1.34, 0.82, 10.595], [10.094, 6.298, 14.433], [9.51, 6.416, 10.3], [5.014, 4.557, 7.606], [6.635, 2.676, 10.85], [10.426, 5.354, 6.476], [1.465, 5.712, 6.024], [1.441, 1.412, 12.096], [2.258, 9.318, 9.182], [2.702, 5.34, 8.302], [9.813, 3.733, 10.172], [10.083, 3.88, 5.919], [0.054, 2.207, 12.346], [9.359, 0.531, 8.646], [7.016, 2.098, 5.796], [4.957, 0.007, 5.898], [5.346, 5.989, 5.348], [6.513, 0.741, 8.266], [1.21, 9.049, 7.93], [5.143, 7.518, 5.958], [9.977, 2.309, 6.265], [8.354, 8.81, 10.606], [9.292, 0.667, 10.282], [9.521, 4.553, 12.555], [9.336, 6.486, 5.98], [7.905, 10.429, 8.285], [3.863, 0.854, 10.311], [2.366, 6.455, 7.175], [0.948, 1.643, 5.93], [7.723, 1.949, 14.546], [6.413, 1.498, 9.745], [7.331, 5.355, 7.045], [10.452, 9.445, 12.026], [8.602, 1.874, 5.456], [3.904, 3.487, 9.744], [1.222, 7.476, 7.72], [6.362, 3.542, 5.396], [3.753, 7.246, 6.821], [2.174, 0.802, 6.61], [6.024, 5.769, 10.788], [5.979, 4.816, 6.326], [10.334, 9.829, 8.205], [5.356, 10.391, 7.495], [4.13, 4.898, 8.923], [1.809, 9.721, 6.582], [2.584, 5.081, 14.098], [3.914, 2.376, 10.912], [3.577, 0.885, 5.79], [7.994, 2.545, 11.677], [5.792, 6.158, 12.38], [9.05, 10.019, 11.451], [8.545, 7.534, 8.176], [7.71, 5.607, 22.004], [0.715, 7.186, 18.218], [2.458, 6.726, 22.301], [3.987, 6.64, 18.201], [8.065, 4.702, 17.556], [9.46, 1.475, 22.302], [9.415, 6.957, 20.153], [7.708, 8.133, 21.812], [5.835, 4.79, 16.151], [4.208, 4.143, 23.401], [4.2, 2.886, 21.818], [5.958, 8.099, 23.764], [2.458, 1.478, 22.302], [9.404, 1.79, 20.048], [5.96, 6.725, 22.296], [4.207, 9.392, 23.399], [2.461, 5.292, 23.83], [7.769, 4.769, 14.543], [4.621, 9.904, 13.476], [0.705, 8.133, 21.814], [7.875, 8.369, 19.664], [0.302, 1.011, 16.281], [4.288, 2.979, 19.775], [5.961, 5.291, 23.824], [0.706, 2.884, 21.819], [1.8, 2.078, 15.35], [2.757, 0.322, 18.199], [5.959, 1.475, 22.3], [9.459, 2.848, 23.772], [2.456, 8.1, 23.77], [5.958, 0.039, 23.827], [2.459, 0.041, 23.828], [4.208, 0.36, 22.008], [7.708, 2.883, 21.816], [5.28, 4.312, 18.668], [9.595, 5.827, 18.263], [8.01, 3.234, 16.087], [0.741, 2.755, 19.703], [4.038, 8.062, 19.648], [4.065, 0.17, 16.192], [5.77, 7.721, 16.607], [0.708, 9.388, 23.399], [7.709, 9.388, 23.397], [9.459, 0.038, 23.829], [7.89, 7.141, 18.109], [7.188, 10.03, 18.447], [5.959, 7.316, 19.984], [7.716, 1.427, 18.875], [2.375, 6.887, 20.194], [7.709, 0.358, 22.01], [2.227, 5.618, 18.397], [6.106, 6.037, 17.728], [9.458, 8.096, 23.767], [0.615, 8.399, 19.764], [0.679, 5.123, 17.01], [7.71, 4.141, 23.397], [6.6, 2.211, 17.249], [9.457, 5.29, 23.826], [2.311, 9.435, 19.627], [0.709, 4.14, 23.403], [2.53, 1.593, 20.203], [5.957, 2.851, 23.768], [2.544, 4.096, 19.627], [0.709, 0.357, 22.009], [0.71, 5.605, 22.01], [2.457, 2.85, 23.774], [9.46, 6.724, 22.297], [4.2, 8.135, 21.814], [10.475, 4.544, 19.415], [4.208, 5.609, 22.009], [6.066, 1.773, 20.089], [4.504, 9.591, 18.464], [9.981, 3.756, 15.094], [1.913, 5.275, 12.255], [5.839, 9.626, 16.771], [3.084, 4.36, 16.863], [1.584, 4.11, 15.522], [1.198, 1.838, 18.004], [7.054, 10.006, 15.202], [9.513, 9.515, 19.598], [5.242, 8.112, 12.973], [5.498, 4.467, 13.852], [4.547, 2.629, 14.707], [9.109, 1.872, 17.198], [9.626, 0.142, 14.901], [6.583, 4.278, 10.468], [10.259, 7.914, 13.274], [1.952, 0.436, 13.238], [4.773, 3.16, 16.7], [1.409, 10.047, 16.924], [3.586, 0.825, 14.384], [4.0, 1.95, 18.109]]}, "structure_after_r2SCAN": {"cell_angstrom": [10.5, 10.5, 29.0], "elements": "O O O O Si O O Si Si Si O O Si O O O O Si Si O O O O O Si Si O Si O O O O O Si Si Si O Si Si Si Si O O O O O O Si O O O O O O O O O O Si Si Si O O Si O O Si O O O Si O O O Hf O O Hf O O O Hf O O Hf O Hf Hf O O O O Hf Hf Hf O O O Hf Hf O O O O O O O Hf Hf Hf Hf O O Hf Hf O O O O Hf O O Hf Hf O Hf O Hf O O O Hf O O O O O O Hf O O O O O O Hg Zr O Zr O O O Hg Hg O O O O Hg O Zr O Zr O", "tags": "01001011111001110110111010011010100000000111001001101010000100000110111021211212122221222112111221122222221111111222111112112112121212122222121111111111111111111111", "positions_angstrom": [[6.782, 2.084, 7.409], [8.19, 10.397, 12.697], [2.41, 1.189, 8.207], [6.141, 0.869, 5.17], [9.439, 4.896, 14.099], [6.708, 7.78, 6.438], [6.874, 6.909, 10.074], [9.555, 3.162, 11.658], [10.433, 5.176, 9.715], [8.257, 0.317, 14.324], [2.695, 2.555, 11.925], [4.824, 8.987, 5.29], [7.979, 6.825, 6.856], [5.324, 2.554, 11.756], [4.604, 5.947, 10.03], [1.345, 5.562, 10.374], [10.348, 5.186, 8.091], [2.524, 0.354, 9.578], [8.368, 7.415, 9.772], [9.706, 1.882, 7.812], [1.368, 0.812, 10.577], [10.146, 6.319, 14.409], [9.393, 6.299, 10.292], [5.014, 4.557, 7.606], [6.675, 2.689, 10.824], [10.426, 5.354, 6.476], [1.465, 5.712, 6.024], [1.5, 1.375, 12.089], [2.282, 9.314, 9.161], [2.702, 5.34, 8.302], [9.966, 3.671, 10.177], [10.083, 3.88, 5.919], [0.087, 2.122, 12.364], [9.359, 0.531, 8.646], [7.016, 2.098, 5.796], [4.957, 0.007, 5.898], [5.346, 5.989, 5.348], [6.513, 0.741, 8.266], [1.21, 9.049, 7.93], [5.143, 7.518, 5.958], [9.977, 2.309, 6.265], [8.419, 8.777, 10.6], [9.313, 0.658, 10.274], [9.652, 4.525, 12.532], [9.336, 6.486, 5.98], [7.905, 10.429, 8.285], [3.896, 0.852, 10.292], [2.366, 6.455, 7.175], [0.948, 1.643, 5.93], [7.917, 1.886, 14.506], [6.43, 1.5, 9.736], [7.331, 5.355, 7.045], [10.537, 9.426, 11.97], [8.602, 1.874, 5.456], [3.905, 3.48, 9.72], [1.222, 7.476, 7.72], [6.362, 3.542, 5.396], [3.753, 7.246, 6.821], [2.174, 0.802, 6.61], [6.038, 5.756, 10.766], [5.979, 4.816, 6.326], [10.334, 9.829, 8.205], [5.356, 10.391, 7.495], [4.13, 4.898, 8.923], [1.809, 9.721, 6.582], [2.626, 4.921, 14.036], [3.938, 2.377, 10.894], [3.577, 0.885, 5.79], [8.039, 2.579, 11.645], [5.845, 6.065, 12.372], [9.12, 9.99, 11.43], [8.545, 7.534, 8.176], [7.974, 5.412, 21.946], [0.99, 6.957, 18.175], [2.722, 6.531, 22.243], [4.252, 6.534, 18.105], [8.246, 4.584, 17.528], [9.724, 1.28, 22.244], [9.685, 6.796, 20.105], [7.971, 7.938, 21.754], [6.059, 4.639, 16.133], [4.472, 3.948, 23.343], [4.464, 2.691, 21.76], [6.222, 7.904, 23.706], [2.721, 1.282, 22.244], [9.645, 1.56, 19.999], [6.224, 6.53, 22.238], [4.471, 9.197, 23.341], [2.724, 5.097, 23.773], [7.91, 4.69, 14.503], [4.742, 9.814, 13.39], [0.969, 7.938, 21.757], [8.154, 8.218, 19.614], [0.465, 0.785, 16.31], [4.5, 2.806, 19.725], [6.225, 5.096, 23.766], [0.97, 2.688, 21.762], [1.912, 1.861, 15.324], [2.961, 0.161, 18.2], [6.223, 1.28, 22.243], [9.723, 2.653, 23.714], [2.72, 7.904, 23.712], [6.222, -0.156, 23.769], [2.723, -0.154, 23.77], [4.472, 0.165, 21.951], [7.972, 2.688, 21.759], [5.455, 4.18, 18.637], [9.832, 5.633, 18.267], [8.21, 3.142, 16.064], [0.944, 2.59, 19.661], [4.301, 7.901, 19.601], [4.199, -0.047, 16.148], [6.065, 7.603, 16.588], [0.972, 9.193, 23.342], [7.973, 9.192, 23.34], [9.723, -0.157, 23.771], [8.179, 7.002, 18.066], [7.44, 9.891, 18.416], [6.226, 7.127, 19.882], [7.938, 1.296, 18.85], [2.665, 6.694, 20.128], [7.973, 0.163, 21.952], [2.526, 5.472, 18.315], [6.373, 5.916, 17.716], [9.721, 7.901, 23.709], [0.883, 8.2, 19.709], [0.899, 4.849, 17.054], [7.974, 3.946, 23.339], [6.821, 2.089, 17.215], [9.721, 5.095, 23.768], [2.574, 9.243, 19.602], [0.973, 3.945, 23.346], [2.782, 1.405, 20.132], [6.221, 2.656, 23.711], [2.711, 3.915, 19.522], [0.973, 0.162, 21.951], [0.974, 5.41, 21.953], [2.721, 2.655, 23.716], [9.724, 6.529, 22.24], [4.464, 7.94, 21.757], [10.478, 4.275, 19.461], [4.471, 5.414, 21.952], [6.283, 1.618, 20.029], [4.755, 9.477, 18.464], [10.151, 3.749, 15.046], [1.94, 5.254, 12.228], [6.041, 9.502, 16.778], [3.318, 4.226, 16.757], [1.759, 3.9, 15.51], [1.414, 1.669, 17.954], [7.164, 9.956, 15.166], [9.805, 9.325, 19.509], [5.334, 8.015, 12.938], [5.685, 4.338, 13.863], [4.679, 2.469, 14.688], [9.322, 1.769, 17.157], [9.757, -0.013, 14.88], [6.618, 4.283, 10.394], [10.307, 7.926, 13.255], [2.087, 0.373, 13.168], [4.996, 3.021, 16.676], [1.559, 9.833, 16.982], [3.712, 0.686, 14.377], [4.222, 1.787, 18.048]]}, "run_times": ["melt and quench of 2 cells with the learned potential PET-MAD, 64 runs (164 atoms): 2,432 to 6,068 s each on 4 vCPUs (AMD EPYC, Intel Xeon).", "r²SCAN relaxation, 117 runs (164 atoms): 139 to 2,108 s each on 16 vCPUs (AMD EPYC, Intel Xeon).", "HSE06 single point, 2 runs (164 atoms): 415 to 482 s each on 16 vCPUs (AMD EPYC)."]}